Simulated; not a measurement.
{"step": "Al(C2H5)Br* → AlBr* + C2H5*", "face": "Al₃Ti(110)", "about": "Part of a network of reactions for the thermal atomic layer deposition of Al3Ti on itself. The slab was cut from the crystal at rev-vdW-DF2's lattice (a = 3.833, c = 8.610 Å), and is 8.1 Å thick, with its lowest 57% of atoms held and Al outermost. In rev-vdW-DF2 it had the lowest surface energy of 23 endings of 9 low-index faces that aren't polar, each in its smallest cell, at chemical potentials midway between those of the film's equilibria with its two neighbouring solids. In rev-vdW-DF2's tests of this slab with Cl, CO and an adatom, a finer k-mesh than the energies' moved an energy of adsorption by up to 0.03 eV (1.9%), a wider cell (where the site was the same) by 0.007 eV (0.5%), and more held layers by 0.07 eV (4.5%), where the percentages are of those energies' mean size.", "method": "Plane-wave PAW DFT in our DFT code. rev-vdW-DF2 made the structures and vibrations, from starts that learned potentials proposed, and r²SCAN+rVV10, optB88-vdW and RPBE are single points on those structures. optB88-vdW is close kin to rev-vdW-DF2, so their agreement shows little, and RPBE has no dispersion, so it binds large fragments too weakly. A star marks what is adsorbed. Each fragment is alone in its cell on a clean face, where a film that grows is crowded and rough. Energies are electronic, with no zero-point energy unless they say so. The slab is Al66Ti18, with its lowest 48 atoms held, in a cell of 1.40 nm² by 25 Å, with a dipole correction. Its k-mesh is 2×2 shifted for structures and 3×3 shifted for energies, which are extrapolated from a Gaussian smearing of 0.2 eV. Each energy had a search for lower electronic states. rev-vdW-DF2's also tested for a magnet, and the other methods have spin only where it found one. Wavenumbers are with the slab held still, so by the reduced mass the stretch of a bond to one of its atoms is too low, by up to about half where that atom is much the lighter. Reactants and products are each at their lowest found, and apart, from runs that aren't among those timed here. Atoms count as bonded within 1.22 times the sum of their covalent radii plus 0.1 Å, and hollows of different stacking aren't told apart.", "search": "The learned potential PET-MAD began 18 scans and 40 guesses with the bonds half made, and refined the lowest, which it also tried at 24 other places. Another learned potential climbed from 32 copies of the lowest tops. DFT tried 4 of the lowest paths, and a lower one may exist. Moves between sites and conformers are taken to be faster than the step. One calculator jumped between all these structures, which is the likely cause of any warning on its trajectory's energy.", "known_errors": ["Against 15 barriers of small molecules on Ru, Rh, Ir and NiAl, derived from measurements (three are those of functionals that match molecular beams, one of them RPBE), the mean absolute error was 0.41 eV (46% of the mean size) in rev-vdW-DF2, 0.50 (55%) in r²SCAN+rVV10, 0.35 (39%) in optB88-vdW and 0.16 (18%) in RPBE. On average rev-vdW-DF2 put the 7 from the gas 0.56 eV (77%) too low, the 5 splittings on the surface 0.29 eV (31%) too low and the 3 recombinations 0.28 eV (22%) too high. In rev-vdW-DF2, 29 differences between them of over 0.2 eV (0.87 on average) were 58% off, and 86% had the right sign. So rev-vdW-DF2 missed our pass mark (0.2 eV and 25%, with differences under 50% off and 85% right in sign). RPBE met it. Trends between faces are barely tested. No measured case had a halogen, a precursor or a large ligand, or was on Mo or a silicide.", "In all 26 whole reactions that were checked against tabulated enthalpies (of metal halides, carbonyls and RuO₄), all four methods put the way from the gaseous precursor to the film too far uphill, by a mean 1.6 to 1.9 eV a molecule (47% to 57% of the mean size). Their spread doesn't show this error, and how it's shared among the steps is unknown.", "A random 162 steps were searched again on PET-MAD alone, about three times as hard and from another seed. In rev-vdW-DF2 its top was over 0.1 eV lower (about 14% of a typical barrier) in 24, and that much higher in 11. Only 10 of the lower ones were converged saddles that lead to the products, and those were at most 0.5 eV lower.", "As a test of the program alone, VASP made r²SCAN+rVV10 single points on the same structures for 1099 steps of smaller fragments without spin. Its barriers differed from our DFT code's by a mean 0.004 eV (0.6% of their mean size), and by at most 0.03."], "outcome": "The top is a saddle that was converged on DFT's forces, with a negative curvature along its mode. DFT relaxations from its two sides gave the structures before and after it. Those could stop at 0.05 eV/Å, so either may be a shelf and no true minimum.", "top_above_the_reactants_eV": {"rev-vdW-DF2": 0.42, "r²SCAN+rVV10": 0.42, "optB88-vdW": 0.43, "RPBE": 0.46, "range": "0.04 eV, 9% of their mean size (0.01 eV without RPBE)"}, "reaction_energy_eV": {"rev-vdW-DF2": 0.47, "r²SCAN+rVV10": 0.51, "optB88-vdW": 0.46, "RPBE": 0.36, "range": "0.15 eV, 33% of their mean size (0.05 eV without RPBE)", "signs": "agree"}, "rates": {"about": "By transition-state theory, at kT/h over the highest in free energy of the top and the two sides, with no tunnelling, diffusion or count of equivalent paths. Where two fragments meet, a constant is per site, and is to be multiplied by both coverages. The adsorbate's atoms vibrate harmonically on a rigid slab, with imaginary modes and those under 50 cm⁻¹ raised to that, which understates the entropy of what is loosely bound.", "°C": [200, 300, 400], "forward": {"rev-vdW-DF2_zero_point_change_to_the_top_eV": -0.02, "rev-vdW-DF2_prefactor_over_the_top_at_300_°C_per_s": "1.5e+12", "log10_rate_constant_per_s": {"rev-vdW-DF2": [7.9, 8.7, 9.2], "r²SCAN+rVV10": [7.8, 8.7, 9.2], "optB88-vdW": [7.8, 8.6, 9.1], "RPBE": [7.5, 8.3, 8.9], "range": [0.4, 0.4, 0.3], "range_without_RPBE": [0.1, 0.1, 0.1]}}, "backward": {"rev-vdW-DF2_zero_point_change_to_the_top_eV": -0.01, "rev-vdW-DF2_prefactor_over_the_top_at_300_°C_per_s": "1.0e+12", "log10_rate_constant_per_s": {"rev-vdW-DF2": [12.6, 12.5, 12.5], "r²SCAN+rVV10": [13.0, 12.9, 12.8], "optB88-vdW": [12.4, 12.3, 12.3], "RPBE": [11.0, 11.2, 11.3], "range": [2.0, 1.7, 1.5], "range_without_RPBE": [0.6, 0.6, 0.5]}}}, "in_rev-vdW-DF2": {"apart": {"Al(C2H5)Br*": "Al to 4 Al and 1 Ti; Br to 1 Al", "AlBr*": "Al to 4 Al and 1 Ti", "C2H5*": "C to 1 Al"}, "along_the_path": {"before": {"eV_against_the_top_on_the_structures_mesh": -0.41, "parting_Al1–C3_Å": 1.99, "bonded": "Al to 4 Al and 1 Ti; Br to 1 Al"}, "top": {"eV_against_the_top_on_the_structures_mesh": 0.0, "parting_Al1–C3_Å": 2.59, "bonded": "Al to 4 Al and 1 Ti; C to 1 Al"}, "after": {"eV_against_the_top_on_the_structures_mesh": -0.04, "parting_Al1–C3_Å": 3.25, "bonded": "Al to 4 Al and 1 Ti; C to 1 Al"}}, "at_the_top": {"bonds_to_the_slab_Å": {"Al1–Ti(s)": [2.55], "Al1–Al(s)": [2.72, 2.82, 2.97, 3.02], "C3–Al(s)": [2.09]}, "own_bonds_Å": {"Al1–Br2": 2.31, "C3–H4": 1.11, "C3–H5": 1.11, "C3–C6": 1.53, "C6–H7": 1.1, "C6–H8": 1.1, "C6–H9": 1.1}, "bader_charge_e": -0.87, "bader_charges_e": {"Al1": 0.67, "Br2": -0.77, "C3": -0.74, "H4": 0.01, "H5": -0.02, "C6": 0.03, "H7": -0.02, "H8": -0.03, "H9": 0.0}, "work_function_eV": {"clean": 4.3, "with_it": 4.4}, "d_band_centre_of_the_bonded_atoms_when_clean_eV": 1.23, "largest_move_of_a_slab_atom_Å": 0.26, "wavenumbers_cm-1": "64i 22 53 63 90 115 148 159 218 220 384 420 520 864 929 976 1154 1190 1363 1387 1422 1442 2875 2894 2902 2958 2979", "structure_Å": "Al1 0.00 0.00 1.26; Br2 0.67 -0.88 3.29; C3 -1.31 1.97 2.32; H4 -1.35 3.07 2.44; H5 -0.38 1.71 2.86; C6 -2.52 1.33 3.04; H7 -2.55 0.24 2.91; H8 -3.47 1.73 2.64; H9 -2.51 1.54 4.12; Ti(s) 0.05 -0.15 -1.29; Al(s) 1.44 2.04 -0.06; Al(s) -1.35 -2.31 -0.02; Al(s) -1.39 2.10 0.24; Al(s) 1.42 -2.32 -0.04"}}, "notes": ["In rev-vdW-DF2, r²SCAN+rVV10 the top lies below the reactants or the products, so the barrier is only the rise to the higher of those."], "run_times": ["a search for a fragment's poses with the learned potential PET-MAD (93 atoms): 470 s on 16 vCPUs (AMD EPYC).", "a search for a step's saddles with the learned potential PET-MAD (93 atoms): 749 s on 16 vCPUs (AMD EPYC).", "rev-vdW-DF2 search for a saddle and its ends in our DFT code, with the learned potential PET-MAD choosing the steps, 2 runs (93 atoms): 308 to 625 s each on 16 vCPUs (AMD EPYC).", "rev-vdW-DF2 relaxation of a slab in our DFT code (84 atoms): 22 s on 16 vCPUs (AMD EPYC).", "rev-vdW-DF2 single point on a slab in our DFT code, with a search for lower electronic states, 3 runs (84 to 93 atoms): 16 to 353 s each on 16 vCPUs (AMD EPYC, Intel Xeon).", "r²SCAN+rVV10 single point on a slab in our DFT code, with a search for lower electronic states, 2 runs (84 to 93 atoms): 87 to 107 s each on 16 vCPUs (AMD EPYC).", "optB88-vdW single point on a slab in our DFT code, with a search for lower electronic states, 2 runs (84 to 93 atoms): 23 to 35 s each on 16 vCPUs (AMD EPYC).", "RPBE single point on a slab in our DFT code, with a search for lower electronic states, 2 runs (84 to 93 atoms): 21 to 56 s each on 16 vCPUs (AMD EPYC, Intel Xeon).", "searches for saddles and their ends with a learned potential, and not DFT (93 atoms): 25 s on one shared H100.", "rev-vdW-DF2 force constants of an adsorbate by finite differences in our DFT code, 2 runs (93 atoms): 422 to 822 s each on 16 vCPUs (AMD EPYC, Intel Xeon)."]}